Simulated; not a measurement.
{"formula": "LaScO3", "space_group": "Pnma", "property": "point defect", "of": {"defect": "Mg on Sc's site"}, "method": {"name": "HSE06 supercell at one k-point, with the atoms held where r²SCAN left them after a search in PBEsol, and corrected for its size", "program": "VASP 6.6.1, with our DFT code for the band gap and the permittivities, and pydefect 0.10.1 for the correction", "known_error": "Only two deep acceptors' levels were checked, which were 0.06 and 0.13 eV deeper than measured; it binds localised holes less deeply than our study in r²SCAN, by up to 2 eV in the widest gaps."}, "notes": ["Charges from +3 to −1 were calculated, in a supercell of 80 atoms whose images lie 11.4 Å apart. There, at one mean-value k-point, away from Γ, VASP relaxed twelve defect structures with PBEsol, and then, with r²SCAN, the best at each charge that the defect held. A relaxation stops, often at its first step in the second functional, once it is predicted to gain under 4 meV more in the first or 8 meV in the second, and that gain is counted. One that runs out of steps may have up to 50 meV left. The size correction (after Kumagai and Oba) uses a static permittivity of 29 to 31 by axis.", "This Mg has no valence electron left to give once the defect's charge is −1, so at +1 the further holes are on the host's atoms, some of which may have formed a new bond. Only the nearest neighbours are listed, so longer bonds may be left out.", "The remaining notes are on the crystal's structure and ground state.", "The gap in r²SCAN is typically 20 to 30% too narrow, by our tests."], "caution": "Some of these results are doubtful; see the notes after them.", "structure": {"cell": {"a": 5.796, "b": 8.097, "c": 5.678}, "sites": [["La", "4c", 0.0438, 0.25, 0.4891], ["Sc", "4a", 0, 0, 0], ["O", "4c", 0.4679, 0.25, 0.598], ["O", "8d", 0.2042, 0.5522, 0.7043]], "relaxed_in": "r²SCAN", "starting_structure": "a measured one from the Crystallography Open Database"}, "values": {"host_band_gap_eV": 5.85, "stable_charges": [1, -1], "transition_levels": [{"charges": "+1/-1", "above_valence_band_eV": 0.67, "below_conduction_band_eV": 5.17}]}, "ground_state": {"method": "r²SCAN", "program": "our DFT code", "energy_above_hull_meV_per_atom": 0, "magnetic_order": "none"}, "notes_on_the_results": {"notes": ["VASP then ran HSE06 on three of the defect's structures and on the perfect cell, with the atoms held. Those are the states that were stable in r²SCAN or might become so, and the hybrid hasn't tested any other charge. The valence-band top is the perfect cell's highest level, moved by r²SCAN's step from its k-point to the true top, and the gap of 5.8 eV is HSE06's by our DFT code.", "As the Fermi level rises through the gap, the defect's charge goes from +1 to −1. (+1/−1) lies 0.67 eV above the valence-band top and 5.17 eV below the conduction-band bottom. It takes more than one electron at once (negative U), and there the charge 0 lies 0.26 eV higher.", "Counting from the valence-band top, the study from r²SCAN's energies, in the same gap, has (+1/0) unsettled at 0.42 eV; (0/−1) at 0.69 eV. That study's energy at a charge of 0 isn't plain r²SCAN's, whose self-interaction tends to spread a carrier. The trapped hole's energy is taken from its orbital, as calculated in the same structure without that carrier.", "At a charge of −1, it has 6 O at 2.11 Å, where Sc had 6 O at 2.11 Å. At a charge of +1, it has 6 O at 1.98 to 2.16 Å, where Sc had 6 O at 2.11 Å, and one O atom has moved 0.9 Å off its site.", "At a charge of +1, HSE06 leaves a force of 0.8 eV/Å, net of any in the perfect cell, on an atom, so that state might gain up to some tenths of an eV by relaxing. With self-interaction taken out, the study in r²SCAN traps a hole 0.69 eV from the valence-band top, at a charge of 0. Methods can differ by half an eV or more on such a carrier, even on one structure.", "Much of the conduction-band bottom lies on La, whose 4f levels r²SCAN misplaces, so the defect's levels are less sure than usual.", "HSE06 often makes so wide a gap too narrow, by a few tenths of an eV or, in the widest, by over 2 eV, so levels may lie further from one edge or both than is given, and one just inside the true gap may be missed."]}, "run_times": {"this_property": ["Our DFT code, r²SCAN single point (20 atoms, 36 k-points): 10 s on 4 vCPUs (AMD EPYC).", "Our DFT code, HSE06 single point with band energies (20 atoms, 24 k-points, bands at 4 k-points): 71 s on 16 vCPUs (AMD EPYC).", "Our DFT code, r²SCAN single point with band energies (20 atoms, 90 k-points, bands at 4 k-points): 12 s on 4 vCPUs (AMD EPYC).", "Our DFT code, r²SCAN DFPT Γ-point phonons, permittivity and Born charges with their ground state (20 atoms, 36 k-points, further k-points of its own for the field's response): 31 s on 16 vCPUs (AMD EPYC).", "pydefect, finite-size charge corrections, 21 runs: 2 to 4 s each on 4 vCPUs, summing to 54 s.", "Its runs, timed or not, include those on the perfect crystal, and the semilocal search for the defect's structures."]}}